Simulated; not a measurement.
{"formula": "HfCrGe", "space_group": "Pnma", "property": "relaxed structure and formation energy", "method": {"name": "r²SCAN", "program": "dft", "known_error": "On magnetic metals in our tests, it missed measured formation enthalpies by 0.08 eV per atom and volumes by 2% on average. Its competing phases and elements may have used any of our builds. Put on one zero, their energies agreed within 0.13 meV per atom in nine of ten, but about one magnetic run in fifty ended in another state."}, "notes": ["A learned potential took the relaxation's first steps, and DFT finished it. No distortion of lower symmetry was looked for, except any that an order of spins or orbitals brings, so the crystal may be unstable against one.", "The values with spin–orbit coupling rest on a further run, with no atom moved and the spins started along c. All the others leave it out.", "The hull is built from a list of measured and predicted phases of these elements, in the same method. Most of those were relaxed by a learned potential and then loosely by DFT, which in a few left the potential's cell as it was.", "In our tests the cohesive energies of 22 transition metals missed by 0.4 eV per atom on average, and a compound carries its elements' errors in proportion.", "The states at the Fermi level are averaged over about 0.1 eV.", "The formation energy is relative to hcp Hf, antiferromagnetic bcc Cr and diamond Ge.", "r²SCAN puts the magnetic metals Cr, Fe and Co too low in energy beside many of their compounds, so one that has been made can seem unstable, most of all where that element is among its competing phases. In our tests, the formation energies of CoSb, Co₂P, Zr₂Co, HfCo₂, FeGe, FeSi and Cr₃Si lay about 0.1 to 0.2 eV per atom above measured ones, but those of Pt's alloys with Cr or Fe (CrPt₃, FePt, FePt₃ and Fe₃Pt) lay about as far below.", "r²SCAN can give a metal moments that are too large, or that the real one lacks, and can choose the wrong order.", "r²SCAN's large moments on Cr made several metals' volumes over 5% too large in our tests."], "caution": "Some of these results are doubtful; see the notes after them.", "values": {"formation_energy_eV_per_atom": -0.509, "energy_above_hull_meV_per_atom": 12, "cohesive_energy_eV_per_atom": 5.09, "band_gap_eV": 0.0, "states_at_fermi_level_per_eV_per_atom": 0.55, "unenhanced_sommerfeld_coefficient_mJ_per_K2_per_mol_of_atoms": 1.3, "density_g_per_cm3": 10.07, "volume_Å3_per_atom": 16.66, "magnetic_order": "antiferromagnetic", "kind_of_order_is_decided_in_this_method": true, "net_moment_μB_per_formula_unit": 0.0, "formation_energy_with_spin_orbit_eV_per_atom": -0.509, "band_gap_with_spin_orbit_eV": 0.0, "states_at_fermi_level_with_spin_orbit_per_eV_per_atom": 0.56, "dimensions_of_bonding": 3, "is_polar": false, "nearest_neighbours_Å": {"Cr–Ge": 2.55, "Hf–Ge": 2.73}, "neighbours": {"Hf": "5 Ge (2 at 2.73, 2 at 2.78 and 1 at 2.87 Å), 6 Cr at 3.05 to 3.27 Å and 4 Hf (2 at 3.32 and 2 at 3.59 Å)", "Cr": "4 Ge (2 at 2.55 and 2 at 2.57 Å), 2 Cr at 2.72 Å and 6 Hf at 3.05 to 3.27 Å", "Ge": "4 Cr (2 at 2.55 and 2 at 2.57 Å) and 5 Hf (2 at 2.73, 2 at 2.78 and 1 at 2.87 Å)"}, "shortest_distances_of_other_pairs_Å": {"Ge–Ge": 3.74}, "lowest_mixture_of_other_formulas": [{"formula": "Hf5Ge4", "space_group": "Pnma", "share_of_atoms": 0.5, "formation_energy_eV_per_atom": -0.763, "structure_is_from": "the Materials Project"}, {"formula": "Cr", "share_of_atoms": 0.278}, {"formula": "HfCrGe2", "space_group": "Pbam", "share_of_atoms": 0.222, "formation_energy_eV_per_atom": -0.4, "structure_is_from": "the Materials Project"}], "energy_above_that_mixture_meV_per_atom": -39}, "structure": {"cell": {"a": 6.71, "b": 3.737, "c": 7.973}, "sites": [["Hf", "4c", 0.036, 0.25, 0.1695], ["Cr", "4c", 0.1304, 0.25, 0.5581], ["Ge", "4c", 0.2587, 0.25, 0.8621]], "relaxed_in": "r²SCAN", "before_relaxation": {"source": "a calculated one from the Alexandria database", "space_group": "Pnma", "cell": {"a": 6.761, "b": 3.544, "c": 7.96}, "sites": [["Hf", "4c", 0.0476, 0.25, 0.1684], ["Cr", "4c", 0.1188, 0.25, 0.5555], ["Ge", "4c", 0.2533, 0.25, 0.8629]]}}, "notes_on_the_results": {"notes": ["The crystal lies 12 meV per atom above another structure of this formula, one from our own calculations in space group I4/mmm. That structure has a formation energy of −0.522 eV per atom and 16.8 Å³ per atom, and is listed with 6 atoms in its primitive cell. On its own mesh of k-points, that structure's gap is zero in r²SCAN.", "The relaxed crystal is itself among the listed phases, one built by analogy with a form of HfCrSi."]}, "run_times": {"relaxation_and_ground_state": ["The learned potential PET-OMat, first guess at the structure, which DFT may not use (12 atoms): 8 s on 4 vCPUs (Intel Xeon).", "r²SCAN single point, 2 runs (12 atoms): 16 s (60 k-points, spin-polarised) and 21 s (250 k-points, light settings) on 4 vCPUs (Intel Xeon).", "r²SCAN single point, 17 runs (spin-polarised): from 10 s (12 atoms, 216 k-points, light settings) to 89 s (24 atoms, 5×5×5 k-mesh, light settings) on 16 vCPUs, summing to 8.5 min.", "r²SCAN relaxation, 7 runs: from 17 s (12 atoms, 216 k-points, 5 steps) to 1.8 min (12 atoms, 216 k-points, spin-polarised, 8 steps) on 16 vCPUs (Intel Xeon), summing to 7.0 min.", "r²SCAN single point with band energies (12 atoms, 440 k-points, bands at 204 k-points, spin-polarised): 60 s on 16 vCPUs (Intel Xeon).", "r²SCAN single point with density of states (12 atoms, 108 k-points, 864-point k-mesh for the density of states, spin-polarised): 37 s on 16 vCPUs (Intel Xeon).", "r²SCAN+SOC single point with density of states (12 atoms, 108 k-points, 864-point k-mesh for the density of states): 2.0 min on 16 vCPUs (Intel Xeon).", "Together these used 5.1 vCPU-hours."]}}